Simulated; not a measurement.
{"formula": "Li2PaPuCl8", "space_group": "P-1", "property": "magnetic ordering temperature, exchange couplings and magnons", "method": {"name": "r²SCAN linear response, with a classical Monte Carlo", "program": "The DFT code and UppASD 6.0.2", "known_error": "Our tests had too few crystals with such spins to give its error, but a weak ferromagnet's temperature can be over ten times too high."}, "notes": ["These values belong to the calculated collinear order, which may well not be the real one, and another order would have others.", "Because of the f moments of Pa and Pu, none of the figures below is given as a value.", "The spins are turned slightly, with all the electrons free to relax, and the energy is mapped on E = −Σ J e·e over pairs of unit vectors, so a positive J favours parallel spins.", "The response is on a k-mesh of 288 points, with 132 empty bands and a smearing of 0.1 eV.", "The response leaves out the U with which the crystal was relaxed.", "The Curie–Weiss temperature is much rougher than an ordering temperature, and can have the wrong sign where couplings compete.", "The remaining notes are on the crystal's structure and ground state.", "Few compounds of Pa have been made, so a missing competing phase is likelier than usual.", "A partly filled 5f shell has several states in r²SCAN, and a calculation can end in one that is up to 0.1 eV per atom above the lowest, with another gap and another ranking of the magnetic orders.", "The ground state's moments on protactinium and plutonium are the spins alone, without the orbital moments that spin–orbit coupling brings. The real moments on protactinium and plutonium, and their order, may be quite different, or they may vanish.", "r²SCAN+U can choose the wrong magnetic order, or give one to a crystal that really has none."], "caution": "Some of these results are doubtful; see the notes after them.", "structure": {"cell": {"a": 6.533, "b": 6.686, "c": 8.468, "alpha": 106.87, "beta": 90.03, "gamma": 100.66}, "sites": [["Li", "2i", 0.4546, 0.6353, 0.6775], ["Pa", "1a", 0, 0, 0], ["Pu", "1b", 0, 0, 0.5], ["Cl", "2i", 0.1103, 0.7667, 0.1871], ["Cl", "2i", 0.1197, 0.7562, 0.7026], ["Cl", "2i", 0.3753, 0.2495, 0.0597], ["Cl", "2i", 0.3925, 0.2643, 0.5476]], "relaxed_in": "r²SCAN+U (U = 1 eV on Pu)", "starting_structure": "a calculated one from the Alexandria database"}, "values": {"curie_temperature_K": null}, "ground_state": {"method": "r²SCAN+U", "program": "dft", "energy_above_hull_meV_per_atom": 48, "magnetic_order": "ferromagnetic", "kind_of_order_is_decided_in_this_method": false}, "notes_on_the_results": {"notes": ["An oxide or a halide without a gap is often a false metal, whose couplings can be far from the real crystal's.", "In this calculation it is a metal. Its spins are Pa 1.41 and Pu 5.61 μB, with what they induce around them. Spin–orbit coupling is left out, and the functional describes the f moments of Pa and Pu badly, so what follows may be far from the truth.", "The chief couplings in meV, each with the first atom's number of such neighbours: Pa–Pu +20.2 (2 at 4.23 Å), +0.03 (2 at 6.80 Å), +0.03 (4 at 7.79 Å); Pa–Pa +0.09 (2 at 6.53 Å).", "All of one atom's couplings add up to: Pa +40.9, Pu +40.8 meV. The model fades them out between 7 and 14 Å, and each sum is of the faded ones, though the chief couplings are given whole.", "In the model this order is stable against every small turn, so no spiral, canting or other order lies lower.", "In a classical Monte Carlo (UppASD) it orders at 24 K, against 158 K in mean field. Its couplings of over a twentieth of the strongest join the spins only into chains. The Monte Carlo's figure then rests on what little holds the order together, and on the shape of the sample that was simulated, so it isn't given as a value. Whether and where the real crystal orders would also depend on quantum fluctuations and on the anisotropy, which is left out. The Curie–Weiss temperature is +75 K.", "Magnons, by UppASD's linear spin-wave theory without anisotropy: their band is 72 meV wide, and the stiffness D of ħω = Dq² is 12 meV Å², the geometric mean of three principal values that run from 2.4 to 210. That is an exchange stiffness A of 0.10 pJ/m. The higher magnons would be broadened by the electrons' spin flips.", "The remaining notes are on the crystal's structure and ground state.", "The magnetic order is undecided, since the lowest states are too close to rank with confidence.", "The ground state's Fermi level lies about 0.2 eV above a gap of about 0.4 eV, with 1 electron between them for every 12 atoms. r²SCAN puts the filled 5f levels of protactinium too high and the empty ones too low, which can close a gap, and then makes its magnetic order unreliable. Such salts are usually insulators, so the real crystal may well have a gap.", "Spin–orbit coupling takes the ground state's density of states at the Fermi level from 0.26 to 0.34 per eV per atom."]}, "run_times": {"this_property": ["r²SCAN single point (12 atoms, 48 k-points, spin-polarised, light settings): 84 s on 16 vCPUs (Intel Xeon).", "r²SCAN single point with exchange couplings (12 atoms, 288 k-points, spin-polarised): 45 min on 32 vCPUs (Intel Xeon).", "UppASD, classical Heisenberg Monte Carlo temperature scan with the model's ground state and spin waves (2 spins and 70 couplings per cell, supercells of some thousands of spins): 24 s on 16 vCPUs (AMD EPYC).", "Together these used 25 vCPU-hours."]}}